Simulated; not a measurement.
{"formula": "Cs3Hg2SnBr9", "space_group": "P-3m1", "property": "Bader charges", "method": {"name": "r²SCAN+rVV10, with Bader's analysis of the density", "program": "our DFT code", "known_error": "In our tests on over 100 crystals, our DFT code's and VASP's mean charges of an element differed by 0.01 e in the median, and by about 0.3 e at most, in perchlorates, where our DFT code's match a calculation with all the electrons."}, "notes": ["Sites are numbered by element in the order of the structure's list, and are given only where an element's atoms differ by 0.05 e or more.", "A Bader charge is not an oxidation state: in a salt it's usually smaller, and in an alloy it also counts how the atoms share the space.", "Our own script averages the atoms' charges, and gives any maximum of the density on a bond between two like atoms of a non-metal or metalloid to those atoms.", "Electrons between the atoms, as in an electride, count as an atom's unless the density has a maximum there.", "The values leave out spin–orbit coupling."], "structure": {"cell": {"a": 7.927, "c": 9.707}, "sites": [["Cs", "1a", 0, 0, 0], ["Cs", "2d", "1/3", "2/3", 0.3278], ["Hg", "2d", "1/3", "2/3", 0.8386], ["Sn", "1b", 0, 0, 0.5], ["Br", "3e", 0.5, 0, 0], ["Br", "6i", 0.1678, 0.8322, 0.6683]], "relaxed_in": "r²SCAN+rVV10", "starting_structure": "a calculated one from the Alexandria database"}, "values": {"mean_charges_e": {"Cs": 0.87, "Hg": 0.69, "Sn": 1.27, "Br": -0.59}, "charges_of_unlike_sites_e": {"Br1": -0.54, "Br2": -0.61}, "mean_basin_volumes_Å3": {"Cs": 40.9, "Hg": 21.0, "Sn": 20.1, "Br": 38.1}}, "ground_state": {"method": "r²SCAN+rVV10", "program": "our DFT code", "energy_above_hull_meV_per_atom": 34, "magnetic_order": "none"}, "run_times": {"this_property": ["Our DFT code, r²SCAN+rVV10 single point with Bader charges (15 atoms, 240 k-points): 29 s on 16 vCPUs (Intel Xeon)."]}}